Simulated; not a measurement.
{"formula": "RbTlZn2Cl6", "space_group": "C2/c", "property": "electric field gradients and quadrupole couplings", "method": {"name": "r²SCAN+rVV10", "program": "dft", "known_error": "In our tests on 74 crystals, 83 quadrupole couplings of various elements lay typically 10% from the measured ones, and within 25% four times in five, though small ones can be far off."}, "notes": ["The gradients are for atoms at rest. Vzz is the tensor's principal value of largest size. A coupling is the size of eQVzz/h, for the isotope's tabulated quadrupole moment Q (Stone, IAEA, INDC(NDS)-0833, 2021). A site's number counts its element's sites in the structure's order.", "Spin–orbit coupling is left out, which can move the gradients at and beside Tl. In our tests it moved some heavy elements' by next to nothing, and Bi's in Bi₂Se₃ by over half.", "We haven't compared a gradient at Tl with measurement, so the known error doesn't cover it.", "The remaining notes are on the crystal's structure and ground state.", "Without spin–orbit coupling, the gap in r²SCAN+rVV10 of a halide of Tl or Pb is typically about 10% too narrow.", "With spin–orbit coupling a gap in r²SCAN+rVV10 is usually too narrow, so it needn't be nearer the real one than the gap without."], "caution": "Some of these results are doubtful; see the notes after them.", "structure": {"cell": {"a": 14.647, "b": 11.992, "c": 5.907, "beta": 89.73}, "sites": [["Rb", "4e", 0, 0.1209, 0.25], ["Tl", "4e", 0, 0.6168, 0.25], ["Zn", "8f", 0.2501, 0.4172, 0.3593], ["Cl", "8f", 0.1118, 0.1401, 0.7493], ["Cl", "8f", 0.111, 0.3645, 0.2526], ["Cl", "8f", 0.251, 0.3961, 0.7488]], "relaxed_in": "r²SCAN+rVV10", "starting_structure": "a calculated one from the Alexandria database"}, "values": {"sites": {"Rb": {"Vzz_1e21_V_per_m2": -1.08, "asymmetry": 0.94, "isotope": "87Rb", "quadrupole_coupling_size_MHz": 3.49, "highest_NQR_line_MHz": 1.99}, "Tl": {"Vzz_1e21_V_per_m2": -1.66, "asymmetry": 0.88}, "Zn": {"Vzz_1e21_V_per_m2": -5.26, "asymmetry": 0.4, "isotope": "67Zn", "quadrupole_coupling_size_MHz": 15.5, "highest_NQR_line_MHz": 4.52}, "Cl1": {"Vzz_1e21_V_per_m2": 11.2, "asymmetry": 0.11, "Vzz_axis": "towards a neighbouring Zn", "isotope": "35Cl", "quadrupole_coupling_size_MHz": 22.1, "highest_NQR_line_MHz": 11.1}, "Cl2": {"Vzz_1e21_V_per_m2": 10.4, "asymmetry": 0.07, "Vzz_axis": "towards a neighbouring Zn", "isotope": "35Cl", "quadrupole_coupling_size_MHz": 20.5, "highest_NQR_line_MHz": 10.3}, "Cl3": {"Vzz_1e21_V_per_m2": -9.82, "asymmetry": 0.62, "Vzz_axis": "along a", "isotope": "35Cl", "quadrupole_coupling_size_MHz": 19.4, "highest_NQR_line_MHz": 10.3}}}, "ground_state": {"method": "r²SCAN+rVV10", "program": "dft", "energy_above_hull_meV_per_atom": 5, "magnetic_order": "none"}, "notes_on_the_results": {"notes": ["By Löwdin's projections, Cl1's p orbital along the axis of Vzz holds 1.79 electrons, and the two across it 1.95 each on average; Cl2's p orbital along the axis of Vzz holds 1.79 electrons, and the two across it 1.91 each on average; Cl3's p orbital along the axis of Vzz holds 1.95 electrons, and the two across it 1.85 each on average. These counts move charge from anions to cations, so they compare only between sites with like neighbours, and to about 0.03 electron. In our tests an imbalance of under 0.2 electron followed the gradient poorly.", "Where the asymmetry is near 1, Vzz's sign and axis say little.", "The remaining notes are on the crystal's structure and ground state.", "The crystal's relaxation moved far from the starting structure."]}, "run_times": {"this_property": ["r²SCAN+rVV10 single point with electric field gradients (20 atoms, 80 k-points): 20 s on 16 vCPUs (Intel Xeon).", "r²SCAN+rVV10 single point (20 atoms, 80 k-points): 24 s on 16 vCPUs (Intel Xeon).", "Together these used 12 vCPU-minutes."]}}